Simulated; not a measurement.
{"formula": "In4Sn3O12", "space_group": "P1", "property": "point defect", "of": {"defect": "Sn on In's site", "site": ["In", "1a", 0.5343, 0.2897, 0.18]}, "method": {"name": "DD-RSH-CAM supercell at one k-point, with the atoms held where r²SCAN left them after a search in PBEsol, and corrected for its size", "program": "VASP 6.6.1, with our DFT code for the band gap and the permittivities, and pydefect 0.10.1 for the correction", "known_error": "This sort of defect wasn't checked systematically, but donors' levels deeper than 0.1 eV were 0.4 eV from measured ones on average, and anion vacancies' 0.2 eV."}, "notes": ["Only the nearest neighbours are listed, so longer bonds may be left out.", "The remaining notes are on the crystal's structure and ground state.", "The gap of an oxide of Zn, Cd, In or tetravalent Sn in r²SCAN is often half the real one."], "caution": "Some of these results are doubtful; see the notes after them.", "values": {"host_band_gap_eV": 3.76, "stable_charges": [1, 0], "further_charges_may_be_stable": true, "transition_levels": [{"charges": "+1/0", "above_valence_band_eV": 3.76, "below_conduction_band_eV": 0.0, "kind": "shallow donor"}]}, "structure": {"cell": {"a": 6.184, "b": 6.242, "c": 6.273, "alpha": 99.47, "beta": 99.46, "gamma": 99.46}, "sites": [["In", "1a", 0, 0, 0], ["In", "1a", 0.0924, 0.5525, 0.2547], ["In", "1a", 0.5343, 0.2897, 0.18], ["In", "1a", 0.7058, 0.8153, 0.4666], ["Sn", "1a", 0.2558, 0.0831, 0.5444], ["Sn", "1a", 0.3968, 0.6902, 0.8627], ["Sn", "1a", 0.7922, 0.3746, 0.7243], ["O", "1a", 0.0781, 0.5859, 0.9063], ["O", "1a", 0.2159, 0.2647, 0.294], ["O", "1a", 0.3022, 0.7595, 0.5544], ["O", "1a", 0.3403, 0.0032, 0.9568], ["O", "1a", 0.4521, 0.373, 0.7511], ["O", "1a", 0.478, 0.6252, 0.1739], ["O", "1a", 0.574, 0.105, 0.4609], ["O", "1a", 0.7147, 0.7684, 0.8058], ["O", "1a", 0.8106, 0.2736, 0.0248], ["O", "1a", 0.8144, 0.4975, 0.4479], ["O", "1a", 0.9856, 0.1179, 0.6822], ["O", "1a", 0.9841, 0.8667, 0.2874]], "relaxed_in": "r²SCAN", "starting_structure": "a calculated one from the Materials Project"}, "ground_state": {"method": "r²SCAN", "program": "our DFT code", "energy_above_hull_meV_per_atom": 40, "magnetic_order": "none"}, "notes_on_the_results": {"notes": ["Charges from +1 to −1 were calculated, in a supercell of 76 atoms whose images lie 9.5 Å apart. There, at one mean-value k-point, away from Γ, VASP relaxed ten defect structures with PBEsol, and then, with r²SCAN, the best at each charge that the defect held. A relaxation stops, often at its first step in the second functional, once it is predicted to gain under 4 meV more in the first or 8 meV in the second, and that gain is counted. One that runs out of steps may have up to 50 meV left. The size correction (after Kumagai and Oba) uses a static permittivity of 15.9 to 19.7 by axis. Of three sites it is on the one that is lowest at a charge of +1, by 0.02 and 0.04 eV in PBEsol. Its other charges were started only there, and on another site its levels may differ. Of the four sites that In has, only three were calculated.", "VASP then ran DD-RSH-CAM on two of the defect's structures and on the perfect cell, with the atoms held. Those are the states that were stable in r²SCAN or might become so, and the hybrid hasn't tested any other charge. The valence-band top is the perfect cell's highest level, moved by r²SCAN's step from its k-point to the true top, and the gap of 3.8 eV is DD-RSH-CAM's by our DFT code. These values leave out spin–orbit coupling, which hardly changes the ground state's gap. DD-RSH-CAM's share of exact exchange falls from 100% at short range to 23% at long range, which is the inverse of the crystal's electronic permittivity, and is half way between at 0.3 Å.", "As the Fermi level rises through the gap, the defect's charge goes from +1 to 0. (+1/0) is shallow: no deeper state of its electron was found, and a hydrogen-like model with a calculated band mass of 0.2 free-electron masses binds it by under 0.01 eV. No negative state was found to be stable in the gap.", "Counting from the valence-band top, the study from r²SCAN's energies, in HSE06's gap of 2.7 eV, has (+1/0) shallow, under 0.01 eV from the conduction-band bottom by a hydrogen-like model.", "At a charge of +1, it has 6 O at 2.04 to 2.16 Å, where In had 6 O at 2.11 to 2.26 Å.", "In DD-RSH-CAM some of the charge is in a band at a charge of 0, so that state is left out.", "At a charge of −1 the extra electrons spread widely from each of the search's usual starting structures that settled in PBEsol, whose conduction band lies too low. So four distorted starting structures were relaxed again at a k-point where that band lies 0.91 eV higher. None gave a settled structure with those electrons localised in the gap. A DX centre isn't ruled out.", "These further numbers aren't settled. A state at a charge of 0 isn't counted, since some of the charge is in a band. If it is counted, then by DD-RSH-CAM's own states, at +1 and 0, (+1/0) lies 0.61 eV inside the conduction band. The energy of so spread an electron depends on the cell. At its one k-point, the perfect crystal's lowest empty level lies 1.17 eV above the conduction-band bottom, and the electron gains up to 0.41 eV by exchange with itself.", "A shallow level's depth isn't the hybrid's own, since the model takes its mass and permittivity from the study in r²SCAN. In our tests on nine oxides of Zn, Cd or main-group metals, DD-RSH-CAM's gap was always wider than the measured one, by 0.7 eV on average. So this gap may be too wide, and levels may lie nearer one edge or both than is given.", "Another form of this crystal is 1 meV per atom lower, so this one may be unstable to a distortion that this supercell can't hold."]}, "run_times": {"this_property": ["Our DFT code, r²SCAN DFPT permittivity and Born charges with their ground state (19 atoms, 75 k-points, further k-points of its own for the field's response): 3.7 min on 16 vCPUs (AMD EPYC).", "Our DFT code, RPA@r²SCAN dielectric matrix at one q-point with its ground state (19 atoms, 2 k-points, 964 empty bands, 150 eV screening cutoff): 21 s on 16 vCPUs (AMD EPYC).", "Our DFT code, DD-RSH-CAM single point (19 atoms, 48 k-points): 3.8 min on 16 vCPUs (AMD EPYC).", "Our DFT code, DD-RSH-CAM's screened stand-in single point with band energies (19 atoms, 48 k-points, bands at 1 k-point): 3.6 min on 16 vCPUs (AMD EPYC).", "Our DFT code, r²SCAN single point (19 atoms, 48 k-points): 17 s on 4 vCPUs (AMD EPYC).", "Our DFT code, HSE06 single point with band energies (19 atoms, 48 k-points, bands at 1 k-point): 2.6 min on 16 vCPUs (AMD EPYC).", "Our DFT code, r²SCAN single point with band energies (19 atoms, 100 k-points, bands at 4 k-points): 13 s on 16 vCPUs (AMD EPYC).", "Our DFT code, r²SCAN DFPT Γ-point phonons, permittivity and Born charges with their ground state (19 atoms, 75 k-points, further k-points of its own for the field's response): 5.1 min on 16 vCPUs (AMD EPYC).", "pydefect, finite-size charge corrections, 11 runs: 2 to 3 s each on 4 vCPUs, summing to 23 s.", "Its runs, timed or not, include those on the perfect crystal, and the semilocal search for the defect's structures."]}}